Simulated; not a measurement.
{"material": "amorphous Ga₀.₉Er₀.₁O₁.₀₉N₀.₂₇ on GaN", "family": "amorphous insulators on GaN and silicon carbide", "design": {"channel": "GaN", "host": "Ga", "guest": "Er", "share": 0.1, "nitrogen": 0.2}, "what": "band alignment of amorphous Ga₀.₉Er₀.₁O₁.₀₉N₀.₂₇ on GaN(0001)", "method": "The line-up is the mean of 10 stacks in r²SCAN, and the insulator's edges are the median of 6 vibrating cells in dielectric-dependent PBE0. All were quenched with the learned potential PET-MAD. The channel's edges are HSE06's, with spin–orbit coupling. The code is our DFT code, but for the channel's lattice and spin–orbit shift and the permittivity, which are VASP's. The interfaces are abrupt, with no interlayer. A stack has a gap if r²SCAN gives it over 0.3 eV at its one k-point. The others are averaged in, and the barriers are unsound if they are the majority. The optical permittivity is from r²SCAN in VASP.", "check_against_measurements": {"summary": "Barriers for holes were compared with 18 photoemission values from three groups, mostly of simple oxides on GaN. A change of insulator within one group's values was 0.63 eV off, against 1.03 eV for predicting no change, but among the metal oxides alone it was hardly better than predicting no change. Barriers for electrons failed the same check (1.6 eV off, no better than no change), and oxynitrides, the interface's own dipole and the other properties are unchecked.", "properties": {"barrier for holes": {"bar": "missed, with an error in a change of 0.63 eV, where 0.5 was allowed and predicting no change gives 1.03", "least_change_taken_as_resolved": "0.65 eV"}}, "failed": {"barrier for electrons": "an error in a change of 1.63 eV, against a bar of 0.50 and 1.60 for predicting no change"}}, "known_limit": "Against 12 measured cases on GaN and SiC, ten of this method's conduction edges were within about 0.8 eV, as often high as low. MgO's was about 3 eV too low, and that of an oxide of Al and Ti 1.5 eV too high. So a change in the barrier for electrons between insulators was no better than predicting none. Where our DFT code holds a lanthanide's 4f shell in the core, it uses pslibrary's PAW files with an added f projector. That projector was set by agreement with VASP, so a repeat in VASP isn't wholly independent.", "caveats": ["The learned potential treated Er as Y. DFT has Er with its 4f shell in the core, so the edges leave out any 4f levels.", "By our own rule, a cell is partly crystallised if its cations' strongest Bragg peak is over half a perfect crystal's. Glassy ones have 0.15 to 0.4 of it, and some lie between.", "The hybrid's gaps of these glasses can miss those of real films by about 2 eV either way. Silica's is 9.9 eV against a measured 8.9 (Afanas'ev and Stesmans, 2000), and MgO's barriers on GaN are 2.3 eV for holes and 0.1 for electrons, against a measured 1.2 and 2.8 (Supardan and colleagues, 2019)."], "against_photoemission": "This very pair wasn't compared. In the check's Ga₂O₃ on GaN, the insulator's conduction edge over the channel's valence edge is 0.38 eV below one group's measured value, and the barrier for holes is within 0.1 eV of one group's measured value. Nitrogen moves the valence edge, and this design may miss by another amount.", "percent_of_stacks_with_a_gap": 100.0, "channel_gap_ev": 3.154, "values": {"electron_barrier_ev": 0.286, "hole_barrier_ev": 0.449, "insulator_gap_ev": 3.889, "density_g_cm3": 5.572, "optical_permittivity": 3.876}, "standard_errors_of_sampling": {"electron_barrier_ev": 0.089, "hole_barrier_ev": 0.107, "insulator_gap_ev": 0.076, "density_g_cm3": 0.061, "optical_permittivity": 0.036}, "partly_crystallised_but_counted_with_the_rest": {"stacks": "0 of 10", "cells_of_the_glass": "0 of 6"}, "definitions": "The barrier for holes is the channel's valence edge less the insulator's, and that for electrons is the insulator's conduction edge less the channel's. By our own rule, the glass's valence edge passes over one filled level for every 20 anions, which in oxides usually puts it 0.2 to 0.7 eV under the highest, and with nitrogen can put it further. Its conduction edge passes over up to as many empty levels that are spread over fewer than ten atoms.", "run_times": ["r²SCAN and HSE06 on the channel's crystal in our DFT code (4 atoms): 11 s on 16 vCPUs (Intel Xeon).", "melt, quench and vibrations of the glass with PET-MAD, 6 runs (123 atoms): 2,639 to 4,099 s each on 4 vCPUs (AMD EPYC).", "r²SCAN relaxation of the glass in our DFT code, 6 runs (123 atoms): 236 to 923 s each on 16 vCPUs (Intel Xeon).", "levels of the glass in our DFT code, once with HSE06 and twice with dielectric-dependent PBE0, 6 runs (123 atoms): 401 to 797 s each on 16 vCPUs (AMD EPYC, Intel Xeon).", "melt and quench of the insulator on the channel with PET-MAD, 10 runs (311 atoms): 807 to 2,038 s each on 16 vCPUs (AMD EPYC, Intel Xeon).", "r²SCAN relaxation of the stack in our DFT code, 10 runs (401 atoms): 485 to 1,051 s each on 16 vCPUs (AMD EPYC, Intel Xeon)."]}